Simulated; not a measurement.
{"formula": "Sc2N", "space_group": "P6_3mc", "property": "magnetic ground state among collinear orders", "method": {"name": "r²SCAN", "program": "dft", "known_error": "On metals with no moment on V to Ni or in an f shell in our tests, it told rightly whether a magnet has a net moment or is an antiferromagnet in 4 of 7, gave moments to 7 of 18 that have no magnetic order, and made weak magnets' moments several times too large. Its competing phases and elements may have used one too. Put on one zero, their energies agreed within 0.13 meV per atom in nine of ten, but about one magnetic run in fifty ended in another state."}, "notes": ["The moments are spins alone, and a site's is that within a sphere whose radius is about 0.4 of its atom's shortest bond.", "A label such as Sc1 counts that element's sites, in the structure's order."], "caution": "Some of these results are doubtful; see the notes after them.", "structure": {"cell": {"a": 3.221, "c": 10.721}, "sites": [["Sc", "2a", 0, 0, 0], ["Sc", "2b", "1/3", "2/3", 0.2276], ["N", "2b", "1/3", "2/3", 0.6111]], "relaxed_in": "r²SCAN", "starting_structure": "a calculated one from the Alexandria database"}, "values": {"magnetic_order": "antiferromagnetic", "kind_of_order_is_decided_in_this_method": true, "net_moment_μB_per_formula_unit": 0.0, "site_moments_μB": {"Sc1": [0.12, -0.12], "Sc2": [0.2, -0.2], "N": [0.03, -0.03]}, "list_of_orders": [{"order": "the ground state's order (spins opposed in all of the Sc2–Sc2 pairs at 5.67 Å)", "energy_meV_per_magnetic_atom": -4.2}, {"order": "spins opposed in half of the Sc2–Sc2 pairs at 5.67 Å", "energy_meV_per_magnetic_atom": -1.4}, {"order": "parallel spins", "energy_meV_per_magnetic_atom": 0}, {"order": "no moments", "energy_meV_per_magnetic_atom": 17.5}]}, "ground_state": {"method": "r²SCAN", "program": "dft", "energy_above_hull_meV_per_atom": 51}, "notes_on_the_results": {"notes": ["By their coarse meshes of k-points, the list's energies can be several meV off.", "Spins are parallel out to 3.22 Å, and opposed in all of the Sc1–Sc2 pairs at 3.46 Å and in none at 4.45 Å. The spins form (001) layers 2.4 to 2.9 Å apart, two up and two down. The pairs that N bridges at over 140° are Sc–N–Sc at 4.45 Å (179°), all parallel. DFT often gives a metal weak moments that the real one lacks, so this one's may not be real.", "This is the lowest state found from seven collinear starts. The list's distances and energies, per Sc, are from rougher runs with fewer k-points, on the structure relaxed from parallel spins. With the two compared states relaxed and with the full k-points, this state lies 4.3 meV per Sc below parallel spins."]}}